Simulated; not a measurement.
{"formula": "Cs4Al2S5", "space_group": "P-1", "property": "electric field gradients and quadrupole couplings", "method": {"name": "r²SCAN+rVV10", "program": "dft", "known_error": "In our tests on 74 crystals, 83 quadrupole couplings of various elements lay typically 10% from the measured ones, and within 25% four times in five, though small ones can be far off."}, "notes": ["The gradients are for atoms at rest. Vzz is the tensor's principal value of largest size. A coupling is the size of eQVzz/h, for the isotope's tabulated quadrupole moment Q (Stone, IAEA, INDC(NDS)-0833, 2021). A site's number counts its element's sites in the structure's order.", "The remaining notes are on the crystal's structure and ground state.", "The gap in r²SCAN+rVV10 is typically 20 to 30% too narrow, by our tests."], "caution": "Some of these results are doubtful; see the notes after them.", "values": {"sites": {"Cs1": {"Vzz_1e21_V_per_m2": 7.99, "asymmetry": 0.51, "isotope": "133Cs", "quadrupole_coupling_size_MHz": 0.663, "highest_NQR_line_MHz": 0.138}, "Cs2": {"Vzz_1e21_V_per_m2": 6.32, "asymmetry": 0.58, "isotope": "133Cs", "quadrupole_coupling_size_MHz": 0.524, "highest_NQR_line_MHz": 0.108}, "Cs3": {"Vzz_1e21_V_per_m2": 5.13, "asymmetry": 0.57, "isotope": "133Cs", "quadrupole_coupling_size_MHz": 0.425, "highest_NQR_line_MHz": 0.088}, "Cs4": {"Vzz_1e21_V_per_m2": -3.23, "asymmetry": 0.49, "isotope": "133Cs", "quadrupole_coupling_size_MHz": 0.268, "highest_NQR_line_MHz": 0.056}, "Al1": {"Vzz_1e21_V_per_m2": 0.9, "asymmetry": 0.87, "Vzz_axis": "at 83° to its shortest bond (to S)", "isotope": "27Al", "quadrupole_coupling_size_MHz": 3.2, "highest_NQR_line_MHz": 0.865}, "Al2": {"Vzz_1e21_V_per_m2": 2.27, "asymmetry": 0.72, "Vzz_axis": "at 87° to its shortest bond (to S)", "isotope": "27Al", "quadrupole_coupling_size_MHz": 8.05, "highest_NQR_line_MHz": 2.23}, "S1": {"Vzz_1e21_V_per_m2": -4.6, "asymmetry": 0.72, "isotope": "33S", "quadrupole_coupling_size_MHz": 7.71, "highest_NQR_line_MHz": 4.17}, "S2": {"Vzz_1e21_V_per_m2": 5.65, "asymmetry": 0.33, "isotope": "33S", "quadrupole_coupling_size_MHz": 9.48, "highest_NQR_line_MHz": 4.82}, "S3": {"Vzz_1e21_V_per_m2": -5.75, "asymmetry": 0.37, "isotope": "33S", "quadrupole_coupling_size_MHz": 9.65, "highest_NQR_line_MHz": 4.94}, "S4": {"Vzz_1e21_V_per_m2": -5.17, "asymmetry": 0.7, "isotope": "33S", "quadrupole_coupling_size_MHz": 8.67, "highest_NQR_line_MHz": 4.67}, "S5": {"Vzz_1e21_V_per_m2": 4.9, "asymmetry": 0.55, "isotope": "33S", "quadrupole_coupling_size_MHz": 8.22, "highest_NQR_line_MHz": 4.31}}}, "structure": {"cell": {"a": 7.593, "b": 8.999, "c": 10.73, "alpha": 77.48, "beta": 85.97, "gamma": 80.38}, "sites": [["Cs", "2i", 0.0546, 0.1064, 0.2525], ["Cs", "2i", 0.2184, 0.5737, 0.3717], ["Cs", "2i", 0.4027, 0.7935, 0.9903], ["Cs", "2i", 0.4178, 0.8245, 0.5908], ["Al", "2i", 0.0921, 0.4137, 0.9031], ["Al", "2i", 0.2699, 0.2261, 0.7139], ["S", "2i", 0.0936, 0.1667, 0.8978], ["S", "2i", 0.1502, 0.1947, 0.5406], ["S", "2i", 0.1913, 0.455, 0.0852], ["S", "2i", 0.2577, 0.4853, 0.7247], ["S", "2i", 0.4562, 0.9038, 0.263]], "relaxed_in": "r²SCAN+rVV10", "starting_structure": "a guess, made by putting other elements into another crystal's structure, and relaxing or resizing it with learned potentials"}, "ground_state": {"method": "r²SCAN+rVV10", "program": "dft", "energy_above_hull_meV_per_atom": 0, "magnetic_order": "none"}, "notes_on_the_results": {"notes": ["By Löwdin's projections, Al1's p orbital along the axis of Vzz holds 0.56 electrons, and the two across it 0.55 each on average; Al2's p orbital along the axis of Vzz holds 0.54 electrons, and the two across it 0.57 each on average. These counts move charge from anions to cations, so they compare only between sites with like neighbours, and to about 0.03 electron. In our tests an imbalance of under 0.2 electron followed the gradient poorly.", "Where the asymmetry is near 1, Vzz's sign and axis say little."]}, "run_times": {"this_property": ["r²SCAN+rVV10 single point with electric field gradients (22 atoms, 60 k-points): 18 s on 16 vCPUs (Intel Xeon).", "r²SCAN+rVV10 single point (22 atoms, 60 k-points): 25 s on 16 vCPUs (AMD EPYC).", "Together these used 11 vCPU-minutes."]}}